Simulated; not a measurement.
{"formula": "Mg2Au8Zn", "space_group": "Immm", "property": "orbital make-up of the electronic states", "method": {"name": "r²SCAN, with Löwdin's projections of the states", "program": "our DFT code", "known_error": "In our tests on 61 crystals, our DFT code and VASP agreed within 0.05 eV on a centre and 1 point on a share nine times in ten, but another choice of orbitals often changes a share by 10 to 60% of itself, and typically moves a centre by 0.1 eV, or by 0.3 for an early metal's d and 0.7 for a metal's p."}, "notes": ["Our DFT code projects the states on free atoms' orbitals, made orthogonal by Löwdin's method, and our own script averages over energy, so counts and shares are approximate.", "A shell's centre is the mean energy of the middle 80% of its filled states, over all its element's atoms, and its marks are the means around their 10% and 90% points. Its count includes its share of the bonds, so a formally empty shell has one too.", "In our tests against measurement (in arXiv:1505.05245 and arXiv:2007.11150), r²SCAN put the d states of Zn and Cd 1.6 to 3.2 eV too high.", "Energies are from the Fermi level, and states are counted down to −12 eV, or −17 for Zn 3d. A shell may have gaps between its marks, so its centre is a mean and needn't be a level. Weight in a distant band can pull a mark far out, and the centre too.", "Densities of states are of both spins, and are converged to about 5%, except beside narrow peaks and in dips. Those at the Fermi level are averaged over about 0.1 eV, so beside a steep edge they take in its tail.", "These states are calculated without spin–orbit coupling, which would split Au 5d."], "caution": "Some of these results are doubtful; see the notes after them.", "structure": {"cell": {"a": 4.55, "b": 6.298, "c": 13.462}, "sites": [["Mg", "4i", 0, 0, 0.1916], ["Au", "4g", 0, 0.2329, 0], ["Au", "4j", 0.5, 0, 0.3217], ["Au", "8l", 0, 0.2764, 0.3634], ["Zn", "2c", 0.5, 0.5, 0]], "relaxed_in": "r²SCAN", "starting_structure": "a calculated one from the Alexandria database"}, "values": {"filled_shells": {"Au 5d": {"electrons_per_atom": 9.8, "centre_eV": -4.58, "lower_mark_eV": -6.3, "upper_mark_eV": -2.9}, "Zn 3d": {"electrons_per_atom": 10.0, "centre_eV": -7.68, "lower_mark_eV": -8.0, "upper_mark_eV": -6.2}}, "states_at_the_fermi_level_per_eV_per_atom": 0.23, "mean_states_per_eV_per_atom_in_ranges_from_the_fermi_level": {"−1.5 to 0 eV": 0.28, "−0.3 to 0 eV": 0.23, "0 to 0.3 eV": 0.26, "0 to 1.5 eV": 0.25}, "shares_at_the_fermi_level_percent": {"Au 5d": 15, "the rest": 84}, "states_at_the_fermi_level_per_eV_per_atom_of_its_element": {"Au 5d": 0.049, "Zn 3d": 0.006}}, "ground_state": {"method": "r²SCAN", "program": "our DFT code", "energy_above_hull_meV_per_atom": 31, "magnetic_order": "none"}, "notes_on_the_results": {"notes": ["Within 1.5 eV of the Fermi level the density of states, per eV and atom and averaged over about 0.1 eV, is highest (0.30) at −0.80 eV. Within 1.5 eV of the Fermi level it is lowest (0.22) at −0.10 eV.", "The rest of the states lies in shells that aren't named, such as most elements' outer s, or in no orbital, as between the atoms. At the Fermi level it is so large that the named shells are a poor description. Most metals' empty p shells aren't projected on, so their neighbours' counts and shares take in part of that weight."]}, "run_times": {"this_property": ["Our DFT code, r²SCAN single point with density of states (11 atoms, 8×8×8 k-mesh, 15×15×15 k-mesh for the density of states): 65 s on 16 vCPUs (Intel Xeon)."]}}